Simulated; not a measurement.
{"formula": "HfRh3Al2", "space_group": "P4/mmm", "property": "electric field gradients and quadrupole couplings", "method": {"name": "r²SCAN", "program": "dft", "known_error": "In our tests on 74 crystals, 83 quadrupole couplings of various elements lay typically 10% from the measured ones, and within 25% four times in five, though small ones can be far off."}, "notes": ["The gradients are for atoms at rest. Vzz is the tensor's principal value of largest size. A coupling is the size of eQVzz/h, for the isotope's tabulated quadrupole moment Q (Stone, IAEA, INDC(NDS)-0833, 2021). A site's number counts its element's sites in the structure's order.", "Spin–orbit coupling is left out, which can move the gradients at and beside Hf. In our tests it moved some heavy elements' by next to nothing, and Bi's in Bi₂Se₃ by over half."], "caution": "Some of these results are doubtful; see the notes after them.", "values": {"sites": {"Hf": {"Vzz_1e21_V_per_m2": -14.5, "asymmetry": 0.0, "isotope": "177Hf", "quadrupole_coupling_size_MHz": 1180, "highest_NQR_line_MHz": 253}, "Rh1": {"Vzz_1e21_V_per_m2": -2.71, "asymmetry": 0.0}, "Rh2": {"Vzz_1e21_V_per_m2": -1.56, "asymmetry": 0.0}, "Al": {"Vzz_1e21_V_per_m2": -0.29, "asymmetry": 0.0, "Vzz_axis": "along c", "isotope": "27Al", "quadrupole_coupling_size_MHz": 1.04, "highest_NQR_line_MHz": 0.313}}}, "structure": {"cell": {"a": 2.973, "c": 9.846}, "sites": [["Hf", "1a", 0, 0, 0], ["Rh", "1d", 0.5, 0.5, 0.5], ["Rh", "2h", 0.5, 0.5, 0.1927], ["Al", "2g", 0, 0, 0.3446]], "relaxed_in": "r²SCAN", "starting_structure": "a calculated one from the Alexandria database"}, "ground_state": {"method": "r²SCAN", "program": "dft", "energy_above_hull_meV_per_atom": 55, "magnetic_order": "none"}, "notes_on_the_results": {"notes": ["By Löwdin's projections, Al's p orbital along the axis of Vzz holds 0.78 electrons, and the two across it 0.72 each on average. These counts move charge from anions to cations, so they compare only between sites with like neighbours, and to about 0.03 electron. In our tests an imbalance of under 0.2 electron followed the gradient poorly.", "At Hf, Rh1 and Rh2, a coarser mesh of k-points may change the gradient by up to a quarter, or by 0.04 × 10²¹ V/m² where it is small."]}, "run_times": {"this_property": ["r²SCAN single point with electric field gradients (6 atoms, 4,500 k-points): 13 s on 16 vCPUs (AMD EPYC).", "r²SCAN single point with electric field gradients (6 atoms, 2,250 k-points): 22 s on 4 vCPUs (AMD EPYC).", "r²SCAN single point (6 atoms, 972 k-points): 19 s on 4 vCPUs (AMD EPYC).", "Together these used 6.2 vCPU-minutes."]}}